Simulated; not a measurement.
{"defect": "F in place of N", "passivant": "H", "place": "6.1 Å into the GaN from interface 1, the Ga face, (0001), of GaN under Si₃N₄", "stack": "Si₃N₄ on the polar faces of GaN", "series": ["H beside F on the N site of GaN in a stack of Si₃N₄ on the polar faces of GaN, by its depth at interface 1, the Ga face, (0001), of GaN under Si₃N₄"], "model": "The clean cell has 292 atoms and is 11.5 × 11.5 Å in the plane. It repeats 12 Å of GaN and 11 Å of amorphous Si₃N₄, with no vacuum. In the plane the GaN has r²SCAN's lattice constant (a = 3.184 Å). The film is one small network of about 3.0 g/cm³, which stands in for the glass. 10% of its atoms are H, which its band edges and permittivity leave out. Interface 1 has 13 Ga–N bonds to the film. Interface 2 has seven N–Si bonds to the film, with three threefold N atoms left unbonded to it. Both faces' bonding was chosen by counting electrons, to fill every bond and to offset the crystal's polarisation. In r²SCAN the highest filled level, which lies mostly on N in the film, is 0.4 eV over the channel's valence edge. The cell has one twofold N atom, five fourfold N atoms and one fivefold Si atom. The cell is one of 48 networks that were annealed by switching bonds under a model of springs, with 21 H atoms on chosen sorts of site. The learned potential PET-MAD relaxed the lowest, and r²SCAN chose among eight for a low energy, a clean gap, a small field in the channel and a usual density. The cell was aged until 47 anneals and pushes with PET-MAD proposed nothing that r²SCAN put 0.01 eV lower. r²SCAN then relaxed its atoms and its period. A real interface has many local structures, and this is only one.", "method": "Plane-wave PAW DFT in our DFT code, with waves that fade out about a cutoff of 510 eV and end at 561, the one k-point (¼, ¼, ¼) and 0.01 eV of Gaussian smearing. The meta-GGA r²SCAN and the screened hybrid HSE06 each relaxed all the atoms, at a fixed lattice. The learned potential PET-MAD, which knows no charge, relaxed 44 starts of the bare defect and 82 with the passivant, and proposed their forms. Rough neutral single points, and then the relaxed states' orbitals, suggested which charges could be stable with the Fermi level between about 0.0 and 3.5 eV on HSE06's scale below. No charge past ±4 was tried, nor past ±2 in a cell that differs from the clean one only by an O atom or an added H. r²SCAN relaxed the likeliest forms, and any that were built by rule, with the charge +2, +1 or 0 when bare and +3, +2, +1 or 0 with the passivant. In each charge that the bare defect or the passivated one held, it also relaxed any new form among the lowest two that another learned potential found from those forms and 32 or more distortions. For the bare and the passivated defect that search had two rounds, whose starts and forms are counted together, repeats included. The second had more and other distortions, and handed up to twice as many forms to r²SCAN. HSE06 relaxed the lowest of them, and further starts. Each charge's lowest state was then solved again with a free spin and a search for lower electronic states. A charge counts only if it stays at the defect, and its periodic images are removed by this study's own solution of Komsa and Pasquarello's model for layered dielectrics. The single points are only of the charges that HSE06 holds. So small a cell can't show a shallow level. A layer's band edges are calculated apart, in the same functional on a k-mesh, and lined up by the potential at its inner atoms. They are the bulk material's, and lack a thin layer's confinement, though a monolayer's are those of the lone sheet. A crystal's have r²SCAN's shift from spin–orbit coupling, which nothing else has, and a glass's lie in the tails of its bands. No energy has vibrations or temperature.", "known_errors": "Against 10 measured activation energies of H₂'s reaction with dangling bonds and of the H's loss, with zero-point terms, HSE06 was 0.35 eV off on average (16% of their size). That missed our marks, but beat predicting no change between like cases. The others' mean misses were: HISS 0.36 eV (17%), r²SCAN 0.39 eV (18%). At the Si and Ge of a channel, its barriers counted from H₂ in the gas were on average 0.33 eV too low (21%), and its energies to free an H atom 0.48 eV too high (18%). Some of the measured barriers count from H₂ dissolved in the oxide, which could move that first error by 0.1 eV (6%) either way. Those are all in Si, SiGe, SiC or SiO₂, and no other material's, passivant's or step's energy was checked. r²SCAN's anharmonic X–H stretches were on average 2.6% from 12 measured ones, some of them on free surfaces. That failed our check, as it did no better between like cases than predicting no change. Against 10 measured levels of dangling bonds at Si and SiC under SiO₂, HSE06 was 0.58 eV off on average (28% of the gap). That failed our check, as it did no better between like cases than predicting no change. On Si its +1/0 levels were on average 0.31 eV too low (28%), and its 0/−1 levels 0.13 eV too high (12%). On SiC those of a C adatom over a second-layer C, which may not be the measured centre, were 2.01 eV too high (62%). On the hollow site, which was tried afterwards, its +1/0 level was 0.43 eV too low (13%), and its 0/−1 level 0.92 eV too high (28%). Against 46 measured levels of main-group defects in bulk crystals, placed in the middle of such stacks' channels, HSE06 gave a value for 43, and was 0.13 eV off on average (7% of the gap). That missed our marks, but beat predicting no change between like cases. Against 24 measured levels of transition metals placed likewise, HSE06 was 0.18 eV off on average (13% of the gap). That passed our check. Against 9 measured levels in insulators, which are less surely assigned, HSE06 gave a value for 7, and was 0.54 eV off on average (8% of the insulator's calculated gap), mostly too low. That missed our marks, but beat predicting no change between like cases. Against 36 measured valence offsets at insulators, HSE06 was 0.73 eV off on average (36% of their size), mostly too low. That missed our marks, but beat predicting no change between like cases. HSE06's isotropic hyperfine couplings were a median of 22% from 9 measured ones. That missed our marks, but beat predicting no change between like cases. This stack's HSE06 barrier for holes from amorphous Si₃N₄ into GaN, at its (0001) face, is 0.10 eV (23%) over the median of 4 laboratories' measurements, which span 1.6 eV. This stack's HSE06 barrier for holes from GaN into amorphous Si₃N₄, at its (000-1) face, is 0.51 eV (11% of the latter layer's calculated gap) under the median of 2 laboratories' measurements. At the nitride's K centre (a dangling bond on Si with three N behind it), HSE06 had the neutral's spin on that Si, as measured, at 6 of 6 sites, and the measured negative U at 2 of 6 sites (with no value at 1). The mean of its two levels was 1.22 eV too low (27% of the gap). This is no independent check. A 4×4 k-mesh moved r²SCAN's formation energies of seven defects by up to 0.03 eV (about 1%) in a stack on Si that is 12 Å wide, and a Si vacancy's by 0.18 eV (about 5%) in one of 11 Å. The search for forms had one round unless the method says two, and it can miss a lower one, above all in a glass. After one round, a harder search put some charge over 0.1 eV lower in r²SCAN in 18 of 70 random defects, by 0.55 eV on average (19% of those formation energies) and up to 1.3. After two, a third round did so in 8 of 50 others, by 0.47 eV on average (23% of those formation energies) and up to 1.0. A state with fewer than two unpaired electrons had our DFT code's light search for lower electronic states, and its standard one lowered none of 180 such states. In 139 defects, VASP's r²SCAN levels on the same structures differed by 0.02 eV on average (0.8% of the first layer's HSE06 gap). In 73 cases drawn at random, a wider search from another seed found a passivated form over 0.1 eV lower in r²SCAN for 21, by up to 3.44 eV (74% of its binding energy). In 69 cases, VASP's r²SCAN binding energy on the same structures differed by 0.03 eV on average (0.5%).", "notes": ["The lone interstitial: In HSE06's charge +1 it brings the new bonds N5–Ga50 and N65–H293.", "In HSE06 the valence band of amorphous Si₃N₄ reaches into the gap of GaN, to 0.57 eV, so a level or a Fermi level under that lies in that band."], "conventions": "Edges, levels and orbitals count from each functional's own valence edge of GaN, where that layer comes nearest to the bare defect, though a lone interstitial inside that layer counts from the edge at its own place. A built-in field makes that edge vary with depth, which moves any energy that changes the charge. A binding energy is what it takes to remove the passivant, and a reaction energy is negative where passivation gives energy off. An energy at an edge or at mid-gap has the Fermi level there in GaN, and each defect in its lowest held charge. Atoms keep their numbers in the clean stack, added ones follow those, and z runs across the layers. Each near atom is at its periodic image nearest the defect, so a bond may cross the cell's edge. An IAO charge is an atom's charge in our DFT code's intrinsic atomic orbitals.", "band_edges_eV": {"HSE06": {"GaN": {"valence": 0.0, "conduction": 3.21}, "amorphous Si₃N₄": {"valence": 0.57, "conduction": 5.01}}, "HISS": {"GaN": {"valence": 0.0, "conduction": 4.06}, "amorphous Si₃N₄": {"valence": 0.47, "conduction": 5.74}}, "TASK": {"GaN": {"valence": 0.0, "conduction": 3.11}, "amorphous Si₃N₄": {"valence": 0.66, "conduction": 5.17}}, "r²SCAN": {"GaN": {"valence": 0.0, "conduction": 2.36}, "amorphous Si₃N₄": {"valence": 0.62, "conduction": 4.17}}, "G₀W₀ from HSE06, in the bulk crystal, on HSE06's scale, with no like correction to the defect's levels": {"known_error": "G₀W₀'s edges aren't shown to be better than the hybrids'. It has no vertex terms or vibrations, its gap of Si is 1.41 eV, or 26% over the 1.12 measured at room temperature, and a start from r²SCAN made seven crystals' gaps 6 to 15% narrower.", "GaN": {"valence": -0.8, "conduction": 3.11}}}, "binding_energy_eV": {"against a free H atom": {"with both in charge +2": {"HSE06": 0.57, "HISS": 0.57, "r²SCAN": 0.6}, "with both in charge +1": {"HSE06": 2.61, "HISS": 2.76, "r²SCAN": 2.69}, "at the valence edge": {"HSE06": 3.09, "HISS": 3.52, "r²SCAN": 2.52}, "at mid-gap": {"HSE06": 1.48, "HISS": 1.49, "r²SCAN": 1.6}, "at the conduction edge": {"HSE06": 1.72, "HISS": 1.48, "r²SCAN": 2.09}}, "against interstitial H, as found at one place 4.9 Å into the GaN": {"at the valence edge, where HSE06 gives that the charge +1": {"HSE06": -0.63, "r²SCAN": -0.62}, "at mid-gap, where HSE06 gives that the charge +1": {"HSE06": -0.63, "r²SCAN": -0.36}, "at the conduction edge, where HSE06 gives that the charge +1": {"HSE06": 1.22, "r²SCAN": 1.31}}}, "reaction_energy_at_mid-gap_eV": {"exchanging atoms with H₂ molecules": {"HSE06": 0.78, "HISS": 0.77, "r²SCAN": 0.74}}, "effect on the gap of GaN": {"bare, it has a deep level in the gap; with the passivant, it has a deep level in the gap": ["HSE06", "HISS", "TASK", "r²SCAN"]}, "lowest_held_charges_as_the_Fermi_level_rises_through_that_gap": {"bare": {"HSE06": ["+2", "0"], "HISS": ["+2", "0"], "TASK": ["+2", "0"], "r²SCAN": ["+2", "0"]}, "passivated": {"HSE06": ["+3", "+1"], "HISS": ["+3", "+1"], "TASK": ["+3", "+1"], "r²SCAN": ["+3", "+1"]}}, "charge_transition_levels_eV": {"bare": {"+2/+1, which are never the lowest together in HSE06": {"HSE06": 2.88, "HISS": 3.34, "TASK": 2.69, "r²SCAN": 2.28}, "+2/0": {"HSE06": 2.6, "HISS": 3.06, "TASK": 2.32, "r²SCAN": 2.02}, "+1/0, which are never the lowest together in HSE06": {"HSE06": 2.32, "HISS": 2.77, "TASK": 1.95, "r²SCAN": 1.76}}, "passivated": {"+3/+2, which are never the lowest together in HSE06": {"HSE06": 2.52, "HISS": 2.95, "TASK": 2.31, "r²SCAN": 1.93}, "+3/+1": {"HSE06": 1.68, "HISS": 2.05, "TASK": 1.19, "r²SCAN": 1.05}, "+2/+1, which are never the lowest together in HSE06": {"HSE06": 0.83, "HISS": 1.15, "TASK": 0.06, "r²SCAN": 0.18}}}, "agreement_of_the_functionals": {"spread_of_the_binding_energy_at_mid-gap": "0.12 eV, or 8% of HSE06's binding energy", "all_give_the_reaction_with_the_elements_one_sign": true}, "bare_at_mid-gap_in_HSE06": [{"charge": "+2", "net_spin_moment_mu_B": 0, "atoms": [{"atom": "F293", "bonds_angstrom": {"Ga56": 2.166}, "iao_charge": -0.44}], "new_bonds_angstrom": {"Ga56–F293": 2.17}, "largest_move_of_a_host_atom_angstrom": {"within 5 Å": 0.28, "beyond": 0.07}, "included_correction_for_periodic_images_eV": 0.44}], "passivated_in_HSE06": [{"charge": "+3", "net_spin_moment_mu_B": 0, "atoms": [{"atom": "F293", "bonds_angstrom": {"Ga56": 2.148, "Ga83": 2.198}, "bond_angles_degrees": [112.5], "iao_charge": -0.44}, {"atom": "H294", "bonds_angstrom": {"N65": 1.006}, "iao_charge": 0.26}, {"atom": "Ga50", "bonds_angstrom": {"N36": 1.907, "N33": 1.919, "N38": 1.921, "N5": 2.007}, "bond_angles_degrees": [94.0, 94.3, 94.6, 118.3, 119.2, 120.8], "iao_charge": 0.84, "iao_charge_in_the_clean_stack": 0.86}, {"atom": "N65", "bonds_angstrom": {"H294": 1.006, "Ga83": 1.887, "Ga81": 1.954, "Ga78": 1.988}, "bond_angles_degrees": [98.3, 106.3, 108.6, 109.3, 113.8, 118.6], "iao_charge": -0.79, "iao_charge_in_the_clean_stack": -0.85}], "new_bonds_angstrom": {"N5–Ga50": 2.01, "Ga56–F293": 2.15, "N65–H294": 1.01, "Ga83–F293": 2.2}, "broken_bonds_angstrom": {"Ga50–N65": 2.99}, "largest_move_of_a_host_atom_angstrom": {"within 5 Å": 0.8, "beyond": 0.15}, "included_correction_for_periodic_images_eV": 0.89, "near_atoms_angstrom": {"F293": [-0.01, 0.0, 0.05], "Ga56": [0.02, 0.05, -2.1], "Ga83": [-0.43, -2.0, 0.84], "Ga87": [2.05, 0.64, 0.76], "Ga84": [-1.52, 1.5, 0.81], "N42": [1.79, 0.57, -2.44], "N38": [-0.35, -1.72, -2.58], "N39": [-1.32, 1.32, -2.5], "N68": [0.91, -3.03, 0.04], "N65": [-2.21, -2.27, 0.27], "N66": [-3.1, 0.81, 0.06], "N102": [1.77, 0.56, 2.62], "N73": [3.13, -0.72, 0.04], "N72": [-0.87, 3.11, 0.08], "N98": [-0.42, -1.77, 2.69], "Ga116": [0.02, 0.03, 3.27], "H294": [-2.21, -2.4, -0.73], "Ga86": [2.69, -2.52, 0.68], "Ga51": [-3.12, 0.82, -1.9], "Ga57": [-0.88, 3.13, -1.86], "Ga81": [-3.56, -0.94, 0.76], "Ga50": [-2.2, -2.22, -2.72], "N36": [-3.58, -0.9, -2.62], "Ga78": [-2.69, -4.13, 0.79], "N33": [-2.66, -4.07, -2.53], "N5": [-2.18, -2.26, -4.73]}}, {"charge": "+2", "net_spin_moment_mu_B": 1, "atoms": [{"atom": "F293", "bonds_angstrom": {"Ga56": 2.013, "Ga84": 2.055, "Ga87": 2.059}, "bond_angles_degrees": [117.8, 120.3, 120.8], "iao_charge": -0.42}, {"atom": "H294", "bonds_angstrom": {"N65": 1.006}, "iao_charge": 0.25}, {"atom": "Ga83", "bonds_angstrom": {"N98": 1.92, "N68": 1.936, "N65": 1.952}, "bond_angles_degrees": [104.1, 112.3, 114.0], "iao_charge": 0.63, "iao_charge_in_the_clean_stack": 0.86}, {"atom": "Ga50", "bonds_angstrom": {"N36": 1.91, "N33": 1.922, "N38": 1.922, "N5": 2.02}, "bond_angles_degrees": [93.4, 93.7, 94.0, 118.8, 118.9, 121.1], "iao_charge": 0.84, "iao_charge_in_the_clean_stack": 0.86}, {"atom": "N65", "bonds_angstrom": {"H294": 1.006, "Ga81": 1.94, "Ga78": 1.944, "Ga83": 1.952}, "bond_angles_degrees": [100.0, 105.4, 108.2, 112.0, 114.2, 115.4], "iao_charge": -0.79, "iao_charge_in_the_clean_stack": -0.85}], "new_bonds_angstrom": {"N5–Ga50": 2.02, "Ga56–F293": 2.01, "N65–H294": 1.01, "Ga84–F293": 2.05, "Ga87–F293": 2.06}, "broken_bonds_angstrom": {"Ga50–N65": 3.0}, "largest_move_of_a_host_atom_angstrom": {"within 5 Å": 0.78, "beyond": 0.15}, "hirshfeld_spins": {"Ga83": 0.35, "F293": 0.09, "N68": 0.07, "N98": 0.06}, "hyperfine_couplings_MHz": [{"atom": "Ga83", "isotope": "Ga-69", "isotropic": 1952.1, "principal_values": [1859.3, 1860.3, 2136.9]}, {"atom": "F293", "isotope": "F-19", "isotropic": 1462.3, "principal_values": [1368.0, 1368.6, 1650.3]}, {"atom": "Ga87", "isotope": "Ga-69", "isotropic": 27.6, "principal_values": [19.7, 20.4, 42.7]}, {"atom": "N68", "isotope": "N-14", "isotropic": 28.2, "principal_values": [24.8, 24.9, 34.9]}], "localised_orbitals": [{"eV": 1.53, "spin": "up", "filling": 1.0, "share_on_the_near_atoms": 0.66, "largest_shares": {"Ga83": 0.33, "F293": 0.13, "N68": 0.08, "N98": 0.07}}, {"eV": 2.99, "spin": "down", "filling": 0.0, "share_on_the_near_atoms": 0.54, "largest_shares": {"Ga83": 0.18, "F293": 0.1, "N68": 0.04, "N98": 0.04}}], "included_correction_for_periodic_images_eV": 0.38}, {"charge": "+1", "net_spin_moment_mu_B": 0, "atoms": [{"atom": "F293", "bonds_angstrom": {"Ga87": 1.904, "Ga83": 1.914}, "bond_angles_degrees": [152.7], "iao_charge": -0.47}, {"atom": "H294", "bonds_angstrom": {"Ga84": 1.656, "Ga56": 1.701}, "bond_angles_degrees": [157.4], "iao_charge": -0.16}], "new_bonds_angstrom": {"Ga56–H294": 1.7, "Ga83–F293": 1.91, "Ga84–H294": 1.66, "Ga87–F293": 1.9}, "largest_move_of_a_host_atom_angstrom": {"within 5 Å": 0.35, "beyond": 0.11}, "included_correction_for_periodic_images_eV": 0.11}], "hydrogen's_vibrations_in_r²SCAN": {"charge": "+1", "harmonic_modes_of_its_H_with_all_other_atoms_held_per_cm": [512, 1207, 1785], "their_zero_point_energy_eV": {"H": 0.217, "D": 0.154}}, "higher_forms_with_the_passivant": {"charge +3": {"r²SCAN": [{"eV_higher": 0.68, "net_spin_moment_mu_B": 0, "new_bonds_angstrom": {"N38–H294": 1.02, "Ga56–F293": 2.19, "Ga84–F293": 2.16, "Ga87–F293": 2.14}, "broken_bonds_angstrom": {"Ga23–N38": 3.0}}, {"eV_higher": 0.89, "net_spin_moment_mu_B": 0, "new_bonds_angstrom": {"Ga56–F293": 2.2, "Ga87–F293": 2.14, "N102–H294": 1.01, "Ga118–H294": 1.88}, "broken_bonds_angstrom": {"N102–Ga118": 2.82}}, {"eV_higher": 1.06, "net_spin_moment_mu_B": 0, "new_bonds_angstrom": {"Ga56–F293": 2.21, "N66–H294": 1.03, "Ga87–F293": 2.15}, "broken_bonds_angstrom": {"N66–Ga82": 2.57}}, {"eV_higher": 1.14, "net_spin_moment_mu_B": 0, "new_bonds_angstrom": {"N42–H294": 1.02, "Ga56–F293": 2.13, "Ga59–H294": 1.89}, "broken_bonds_angstrom": {"N42–Ga59": 2.58}}, {"eV_higher": 1.18, "net_spin_moment_mu_B": 0, "new_bonds_angstrom": {"N39–H294": 1.01, "Ga51–H294": 1.86, "Ga56–F293": 2.12}, "broken_bonds_angstrom": {"N39–Ga51": 2.73}}]}, "charge +1": {"r²SCAN": [{"eV_higher": 0.03, "net_spin_moment_mu_B": 0, "new_bonds_angstrom": {"Ga56–F293": 1.93, "Ga83–H294": 1.63, "Ga84–H294": 1.74, "Ga87–F293": 1.92}}, {"eV_higher": 0.06, "net_spin_moment_mu_B": 0, "new_bonds_angstrom": {"Ga56–H294": 1.68, "Ga83–H294": 1.65, "Ga84–F293": 1.91, "Ga87–F293": 1.9}}, {"eV_higher": 1.22, "net_spin_moment_mu_B": 0, "new_bonds_angstrom": {"N5–Ga50": 2.05, "Ga56–Ga83": 2.63, "N65–H294": 1.01, "Ga84–F293": 1.9, "Ga87–F293": 1.9}, "broken_bonds_angstrom": {"Ga50–N65": 2.96}}, {"eV_higher": 2.04, "net_spin_moment_mu_B": 0, "new_bonds_angstrom": {"Ga56–Ga84": 2.66, "N68–H294": 1.03, "Ga80–H294": 1.89, "Ga83–F293": 1.87, "Ga87–F293": 1.95}}, {"eV_higher": 2.07, "net_spin_moment_mu_B": 0, "new_bonds_angstrom": {"Ga56–Ga84": 2.66, "N73–H294": 1.03, "Ga83–F293": 1.96, "Ga87–F293": 1.87, "Ga89–H294": 1.9}}, {"eV_higher": 2.27, "net_spin_moment_mu_B": 0, "new_bonds_angstrom": {"Ga56–Ga84": 2.64, "Ga83–F293": 1.88, "Ga87–F293": 1.91, "N98–H294": 1.02, "Ga110–H294": 1.86}, "broken_bonds_angstrom": {"N98–Ga110": 2.53}}]}}, "charges_tried_and_not_held_with_the_passivant": {"HSE06": {"0": "an electron lay in the stack's own empty states, wholly or in part"}, "r²SCAN": {"0": "an electron lay in the stack's own empty states, wholly or in part"}}, "run_times": ["r²SCAN relaxation in our DFT code, 19 runs (292 to 293 atoms): 60 to 903 s each on 16 vCPUs (AMD EPYC, Intel Xeon).", "search of the defect's forms with the learned potential PET-MAD, 6 runs (292 to 293 atoms): 124 to 725 s each on 16 vCPUs (AMD EPYC, Intel Xeon).", "r²SCAN single point with a search for lower states in our DFT code, 4 runs (292 to 293 atoms): 124 to 408 s each on 16 vCPUs (AMD EPYC, Intel Xeon).", "r²SCAN rough single points on the proposed forms in our DFT code, 15 runs (292 to 293 atoms): 47 to 339 s each on 16 vCPUs (AMD EPYC, AMD EPYC 9755, AMD EPYC 9R45, Intel Xeon).", "r²SCAN relaxation in our DFT code, 55 runs (292 to 293 atoms): 11 to 38 s each on one H100.", "relaxations with a learned potential, and not DFT, 19 runs (292 to 293 atoms): 4 to 20 s each on one shared H100.", "r²SCAN single point with a search for lower states in our DFT code, 6 runs (292 to 293 atoms): 12 to 31 s each on one H100.", "HSE06 relaxation in our DFT code (292 atoms): 520 s on 16 vCPUs (AMD EPYC).", "HSE06 single point with a search for lower states in our DFT code (292 atoms): 599 s on 32 vCPUs (AMD EPYC).", "HSE06 relaxation in our DFT code, 10 runs (292 to 293 atoms): 17 to 29 s each on one H100.", "HSE06 single point with a search for lower states in our DFT code, 9 runs (292 to 293 atoms): 39 to 77 s each on one H100.", "HISS single point with a search for lower states in our DFT code, 6 runs (292 to 293 atoms): 52 to 100 s each on one H100.", "HISS single point with a search for lower states in our DFT code (292 atoms): 620 s on 32 vCPUs (AMD EPYC).", "TASK single point with a search for lower states in our DFT code, 6 runs (292 to 293 atoms): 13 to 28 s each on one H100.", "TASK single point with a search for lower states in our DFT code (292 atoms): 135 s on 16 vCPUs (AMD EPYC).", "r²SCAN displacements of hydrogen in our DFT code (293 atoms): 398 s on 16 vCPUs (Intel Xeon Platinum 8488C)."]}